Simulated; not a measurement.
{"formula": "Mg8NiIn5", "space_group": "I-4", "property": "Bader charges", "method": {"name": "r²SCAN, with Bader's analysis of the density", "program": "our DFT code", "known_error": "In our tests on over 100 crystals, our DFT code's and VASP's mean charges of an element differed by 0.01 e in the median, and by about 0.3 e at most, in perchlorates, where our DFT code's match a calculation with all the electrons."}, "notes": ["Sites are numbered by element in the order of the structure's list, and are given only where an element's atoms differ by 0.05 e or more.", "A Bader charge is not an oxidation state: in a salt it's usually smaller, and in an alloy it also counts how the atoms share the space.", "Our own script averages the atoms' charges, and gives any maximum of the density on a bond between two like atoms of a non-metal or metalloid to those atoms.", "Electrons between the atoms, as in an electride, count as an atom's unless the density has a maximum there."], "values": {"mean_charges_e": {"Mg": 1.41, "Ni": -4.06, "In": -1.44}, "charges_of_unlike_sites_e": {"In1": -1.28, "In2": -1.48}, "mean_basin_volumes_Å3": {"Mg": 8.4, "Ni": 46.2, "In": 40.3}}, "structure": {"cell": {"a": 8.436, "c": 8.847}, "sites": [["Mg", "8g", 0.0674, 0.1655, 0.2326], ["Mg", "8g", 0.0764, 0.2889, 0.9065], ["Ni", "2a", 0, 0, 0], ["In", "2c", 0, 0.5, 0.25], ["In", "8g", 0.0967, 0.2346, 0.5629]], "relaxed_in": "r²SCAN", "starting_structure": "a calculated one from the Alexandria database"}, "ground_state": {"method": "r²SCAN", "program": "our DFT code", "energy_above_hull_meV_per_atom": 89, "magnetic_order": "none"}, "run_times": {"this_property": ["Our DFT code, r²SCAN single point with Bader charges (14 atoms, 288 k-points): 14 s on 16 vCPUs (AMD EPYC)."]}}